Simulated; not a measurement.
{"series": "Guests in place of Ru at the Σ5 (210)[001] symmetric tilt boundary of RuAl (CsCl type)", "what_changes": "the guest", "about": "These values are gathered from the members' own records, and the series may have further members that aren't given here. A pair of members is compared in the methods that have both. The methods disagree on it if two put it in opposite orders, each by more than any stated margin, and it's otherwise too close to tell if one is within that margin. Signs are counted likewise. A percentage is null where the mean size is within the margin. Agreement between methods doesn't show that they're right.", "quantities": [{"quantity": "segregation energy, in eV: the guest's lowest form at the boundary less its lowest in the bulk, so negative where it's bound", "methods_and_checks": [{"for": ["Al in place of Ru", "Si in place of Ru", "P in place of Ru"], "about": "r²SCAN relaxations, from a learned potential's search, with the other methods as single points on those structures, scaled to their own lattices. They're at 0 K, with one guest in a small periodic cell. A guest is kept to its named sort of site, in the bulk too, though it may prefer another. In our tests on 6 cases in conducting compounds, twice the area moved the lowest segregation energy by 0.03 eV on average (3% of the mean size, and at most 0.05 eV), and the change in the work of separation by 0.02 eV on average (2% of the mean size, and at most 0.03 eV). Harder searches on other potentials found a form over 0.05 eV lower, in the bulk or at the boundary, in 1 of 20 random cases, and on the faces in 1 of 20. The wider cells were of NiAl, RuAl and TiN, the searches were in those, ZrN and TaN, and neither had a silicide or an antisite. The perfect crystal's energy, from which a segregation energy counts, is corrected to a cell of 432 sites, by r²SCAN's change there, in every method. Too few measurements could be compared to pass or fail our segregation energies in conducting compounds. Against the only one, a loosely measured free energy in NiAl, r²SCAN bound the guest too strongly, by 438% of the measured size."}, {"for": ["S in place of Ru", "Cl in place of Ru", "Ti in place of Ru", "Ni in place of Ru", "Cu in place of Ru", "W in place of Ru"], "about": "r²SCAN relaxations, from a learned potential's search, with the other methods as single points on those structures, scaled to their own lattices. They're at 0 K, with one guest in a small periodic cell. A guest is kept to its named sort of site, in the bulk too, though it may prefer another. In our tests on 6 cases in conducting compounds, twice the area moved the lowest segregation energy by 0.03 eV on average (3% of the mean size, and at most 0.05 eV), and the change in the work of separation by 0.02 eV on average (2% of the mean size, and at most 0.03 eV). Harder searches on other potentials found a form over 0.05 eV lower, in the bulk or at the boundary, in 1 of 20 random cases, and on the faces in 1 of 20. The wider cells were of NiAl, RuAl and TiN, the searches were in those, ZrN and TaN, and neither had a silicide or an antisite. Too few measurements could be compared to pass or fail our segregation energies in conducting compounds. Against the only one, a loosely measured free energy in NiAl, r²SCAN bound the guest too strongly, by 438% of the measured size."}, {"for": ["Mn in place of Ru", "Co in place of Ru"], "about": "r²SCAN relaxations, from a learned potential's search, with the other methods as single points on those structures, scaled to their own lattices. They're at 0 K, with one guest in a small periodic cell. A guest is kept to its named sort of site, in the bulk too, though it may prefer another. In our tests on 6 cases in conducting compounds, twice the area moved the lowest segregation energy by 0.03 eV on average (3% of the mean size, and at most 0.05 eV), and the change in the work of separation by 0.02 eV on average (2% of the mean size, and at most 0.03 eV). Harder searches on other potentials found a form over 0.05 eV lower, in the bulk or at the boundary, in 1 of 20 random cases, and on the faces in 1 of 20. The wider cells were of NiAl, RuAl and TiN, the searches were in those, ZrN and TaN, and neither had a silicide or an antisite. Too few measurements could be compared to pass or fail our segregation energies in conducting compounds. Against the only one, a loosely measured free energy in NiAl, r²SCAN bound the guest too strongly, by 438% of the measured size."}], "members": [{"member": "Al in place of Ru", "r²SCAN": -1.48, "PBEsol": -1.54, "RPBE": -1.44}, {"member": "Si in place of Ru", "r²SCAN": -2.22, "PBEsol": -2.23, "RPBE": -2.12}, {"member": "P in place of Ru", "r²SCAN": -2.58, "PBEsol": -2.61, "RPBE": -2.43}, {"member": "S in place of Ru", "r²SCAN": -2.09, "PBEsol": -2.08, "RPBE": -1.9}, {"member": "Cl in place of Ru", "r²SCAN": -1.38, "PBEsol": -1.45, "RPBE": -1.21}, {"member": "Ti in place of Ru", "r²SCAN": -1.92, "PBEsol": -1.91, "RPBE": -1.78}, {"member": "Mn in place of Ru", "r²SCAN": -0.62, "PBEsol": -0.65, "RPBE": -0.59}, {"member": "Co in place of Ru", "r²SCAN": -0.27}, {"member": "Ni in place of Ru", "r²SCAN": 0.12, "PBEsol": 0.05, "RPBE": 0.09}, {"member": "Cu in place of Ru", "r²SCAN": 0.05, "PBEsol": -0.01, "RPBE": 0.0}, {"member": "W in place of Ru", "r²SCAN": -1.84, "PBEsol": -1.87, "RPBE": -1.75}], "agreement": {"margin": 0.05, "PBEsol against r²SCAN": {"on_each_member's_sign": {"agree": 8, "disagree": 0, "too_close_to_tell": 2}, "on_each_pair's_order": {"agree": 44, "disagree": 0, "too_close_to_tell": 1}, "mean_difference": -0.034, "mean_absolute_difference_as_percent_of_the_mean_size": 2.7, "mean_absolute_difference_in_changes_between_members_as_percent_of_their_mean_size": 3.3}, "RPBE against r²SCAN": {"on_each_member's_sign": {"agree": 9, "disagree": 0, "too_close_to_tell": 1}, "on_each_pair's_order": {"agree": 44, "disagree": 0, "too_close_to_tell": 1}, "mean_difference": 0.083, "mean_absolute_difference_as_percent_of_the_mean_size": 6.9, "mean_absolute_difference_in_changes_between_members_as_percent_of_their_mean_size": 9.0}}}, {"quantity": "change in the ideal work of separation, in eV for each guest, when the boundary is parted into two free faces, with the guest in its lowest form on or just under either face", "methods_and_checks": [{"for": ["Al in place of Ru", "Si in place of Ru", "P in place of Ru", "S in place of Ru", "Cl in place of Ru", "Ti in place of Ru", "Cu in place of Ru", "W in place of Ru"], "about": "r²SCAN relaxations, from a learned potential's search, with the other methods as single points on those structures, scaled to their own lattices. They're at 0 K, with one guest in a small periodic cell. A guest is kept to its named sort of site, in the bulk too, though it may prefer another. In our tests on 6 cases in conducting compounds, twice the area moved the lowest segregation energy by 0.03 eV on average (3% of the mean size, and at most 0.05 eV), and the change in the work of separation by 0.02 eV on average (2% of the mean size, and at most 0.03 eV). Harder searches on other potentials found a form over 0.05 eV lower, in the bulk or at the boundary, in 1 of 20 random cases, and on the faces in 1 of 20. The wider cells were of NiAl, RuAl and TiN, the searches were in those, ZrN and TaN, and neither had a silicide or an antisite. Too few measurements could be compared to pass or fail our changes to cohesion in conducting compounds. r²SCAN had the right sign for 0 of 2 guests that mechanical tests find to strengthen NiAl's boundaries, or for 2 of 2 with the guest left where the cut finds it. No other compound was checked."}, {"for": ["Mn in place of Ru", "Co in place of Ru"], "about": "r²SCAN relaxations, from a learned potential's search, with the other methods as single points on those structures, scaled to their own lattices. They're at 0 K, with one guest in a small periodic cell. A guest is kept to its named sort of site, in the bulk too, though it may prefer another. In our tests on 6 cases in conducting compounds, twice the area moved the lowest segregation energy by 0.03 eV on average (3% of the mean size, and at most 0.05 eV), and the change in the work of separation by 0.02 eV on average (2% of the mean size, and at most 0.03 eV). Harder searches on other potentials found a form over 0.05 eV lower, in the bulk or at the boundary, in 1 of 20 random cases, and on the faces in 1 of 20. The wider cells were of NiAl, RuAl and TiN, the searches were in those, ZrN and TaN, and neither had a silicide or an antisite. Too few measurements could be compared to pass or fail our changes to cohesion in conducting compounds. r²SCAN had the right sign for 0 of 2 guests that mechanical tests find to strengthen NiAl's boundaries, or for 2 of 2 with the guest left where the cut finds it. No other compound was checked."}], "members": [{"member": "Al in place of Ru", "note": "In r²SCAN, on the faces, the cell without the guest is magnetic, which may be an artefact.", "r²SCAN": -0.65, "PBEsol": -0.67, "RPBE": -0.63}, {"member": "Si in place of Ru", "note": "In r²SCAN, on the faces, the cell without the guest is magnetic, which may be an artefact.", "r²SCAN": -0.89, "PBEsol": -0.89, "RPBE": -0.86}, {"member": "P in place of Ru", "note": "In r²SCAN, on the faces, the cell without the guest is magnetic, which may be an artefact.", "r²SCAN": -1.2, "PBEsol": -1.17, "RPBE": -1.14}, {"member": "S in place of Ru", "note": "In r²SCAN, on the faces, the cell without the guest is magnetic, which may be an artefact.", "r²SCAN": -1.37, "PBEsol": -1.36, "RPBE": -1.26}, {"member": "Cl in place of Ru", "note": "In r²SCAN, on the faces, the cell without the guest is magnetic, which may be an artefact.", "r²SCAN": -3.31, "PBEsol": -2.96, "RPBE": -3.41}, {"member": "Ti in place of Ru", "note": "In r²SCAN, on the faces, the cell without the guest is magnetic, which may be an artefact.", "r²SCAN": -0.42, "PBEsol": -0.46, "RPBE": -0.42}, {"member": "Mn in place of Ru", "note": "In r²SCAN, on the faces, the cell without the guest is magnetic, which may be an artefact.", "r²SCAN": -0.4, "PBEsol": -0.19, "RPBE": -0.24}, {"member": "Co in place of Ru", "r²SCAN": -0.31}, {"member": "Cu in place of Ru", "note": "In r²SCAN, on the faces, the cell without the guest is magnetic, which may be an artefact.", "r²SCAN": -0.55, "PBEsol": -0.6, "RPBE": -0.49}, {"member": "W in place of Ru", "note": "In r²SCAN, on the faces, the cell without the guest is magnetic, which may be an artefact.", "r²SCAN": -0.42, "PBEsol": -0.43, "RPBE": -0.41}], "agreement": {"margin": 0.05, "PBEsol against r²SCAN": {"on_each_member's_sign": {"agree": 9, "disagree": 0}, "on_each_pair's_order": {"agree": 33, "disagree": 0, "too_close_to_tell": 3}, "mean_difference": 0.0533, "mean_absolute_difference_as_percent_of_the_mean_size": 7.8, "mean_absolute_difference_in_changes_between_members_as_percent_of_their_mean_size": 15.1}, "RPBE against r²SCAN": {"on_each_member's_sign": {"agree": 9, "disagree": 0}, "on_each_pair's_order": {"agree": 33, "disagree": 0, "too_close_to_tell": 3}, "mean_difference": 0.0389, "mean_absolute_difference_as_percent_of_the_mean_size": 6.0, "mean_absolute_difference_in_changes_between_members_as_percent_of_their_mean_size": 9.2}}}]}